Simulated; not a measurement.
{"material": "amorphous Fe₅₀Ta₅₀", "nominal_atomic_percent": {"Fe": 50.0, "Ta": 50.0}, "how_its_cells_were_made": "The learned potential PET-OMat-S 1.0 cooled 4 melts of about 100 atoms (starting temperature 2200 to 2400 K) at 17 to 19 K/ps, with its pressure corrected to DFT's, to 45% of their starting temperature, and then to 300 K in a few ps. VASP, in r²SCAN at one k-point, with collinear spin from a ferromagnetic start, then relaxed each glass's atoms and volume at 0 K. So fast a quench leaves more disorder than a real glass has, and the composition may really crystallise or unmix.", "cell": "Number 1 of 4. One cell's values scatter about the glass's.", "atoms_in_the_cell": {"Fe": 50, "Ta": 50}, "structure": {"method": "A learned potential's quench, relaxed in r²SCAN by VASP.", "cubic_cell_side_angstrom": 11.41, "positions_angstrom": {"Fe": [[0.01, 5.42, 1.32], [3.11, 7.28, 3.57], [0.3, 9.92, 5.85], [1.43, 7.42, 8.79], [0.25, 3.59, 3.12], [1.84, 3.61, 9.38], [1.57, 7.37, 1.5], [4.26, 3.11, 2.96], [9.29, 2.9, 4.0], [9.19, 2.34, 11.01], [0.68, 6.17, 3.6], [1.68, 9.59, 7.92], [6.39, 3.28, 7.5], [7.78, 6.63, 3.21], [6.57, 11.2, 5.09], [1.69, 0.42, 0.55], [6.6, 1.91, 3.8], [5.11, 3.08, 5.33], [0.27, 9.73, 9.9], [10.46, 10.28, 3.81], [5.59, 8.0, 2.83], [9.76, 5.29, 3.32], [3.9, 6.99, 1.25], [3.84, 10.6, 8.15], [2.01, 2.05, 2.43], [6.86, 5.45, 10.31], [1.52, 11.3, 3.62], [6.57, 7.23, 5.21], [7.61, 8.57, 1.47], [3.66, 0.57, 1.61], [2.75, 5.16, 4.63], [5.45, 9.33, 9.41], [9.76, 3.09, 6.9], [7.58, 3.77, 0.28], [10.83, 2.58, 9.28], [4.2, 7.18, 5.67], [5.21, 5.18, 6.46], [5.18, 9.5, 4.38], [9.54, 5.93, 7.06], [4.85, 7.01, 10.46], [5.27, 9.03, 0.49], [9.54, 8.95, 11.13], [10.38, 4.64, 10.66], [8.24, 1.66, 1.75], [9.78, 3.63, 1.56], [9.11, 6.79, 9.27], [8.26, 7.99, 6.81], [8.61, 0.46, 3.84], [4.81, 0.76, 6.27], [6.33, 6.58, 1.15]], "Ta": [[1.77, 0.64, 9.49], [11.25, 4.59, 5.51], [3.84, 2.15, 8.15], [10.95, 0.04, 7.84], [1.35, 7.16, 6.17], [6.16, 2.48, 10.01], [6.23, 0.26, 8.24], [10.22, 7.79, 2.22], [8.61, 1.37, 8.7], [2.68, 4.93, 7.18], [11.35, 7.28, 10.84], [6.59, 6.65, 7.99], [4.13, 0.59, 3.94], [7.8, 1.8, 5.99], [10.0, 7.47, 5.04], [7.23, 8.04, 10.51], [3.32, 9.58, 2.18], [10.41, 0.27, 10.78], [2.73, 8.88, 10.67], [9.06, 10.52, 1.68], [4.64, 4.75, 9.14], [2.47, 4.76, 2.1], [9.02, 10.41, 6.16], [8.49, 4.27, 8.84], [10.88, 1.19, 2.25], [5.97, 9.29, 6.79], [5.03, 4.63, 0.65], [0.91, 2.62, 7.34], [2.37, 5.7, 10.66], [7.28, 11.2, 10.97], [2.13, 0.38, 6.43], [7.79, 4.88, 5.53], [8.79, 6.06, 0.66], [0.62, 2.9, 0.19], [2.34, 2.77, 4.93], [5.74, 1.89, 1.32], [7.36, 4.12, 2.7], [5.15, 5.48, 3.66], [3.37, 2.69, 11.21], [0.47, 9.83, 1.18], [7.91, 9.13, 3.99], [4.42, 0.06, 10.65], [10.71, 8.36, 7.83], [3.77, 7.61, 8.15], [10.99, 1.28, 5.16], [0.05, 5.29, 8.45], [3.15, 9.45, 5.63], [8.57, 9.86, 8.85], [6.2, 10.77, 2.28], [1.03, 8.72, 3.75]]}}, "density": {"method": "The volume that VASP's r²SCAN gave after the learned potential's quench.", "known_error": "Against 31 measured amorphous metals it was 3% high on average, and its root-mean-square error in a change was 9%.", "g_per_cm3": 13.2}}